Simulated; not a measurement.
{"formula": "ZrTi6Pb4", "space_group": "R-3m", "property": "orbital make-up of the electronic states", "method": {"name": "r²SCAN, with Löwdin's projections of the states", "program": "our DFT code", "known_error": "In our tests on 61 crystals, our DFT code and VASP agreed within 0.05 eV on a centre and 1 point on a share nine times in ten, but another choice of orbitals often changes a share by 10 to 60% of itself, and typically moves a centre by 0.1 eV, or by 0.3 for an early metal's d and 0.7 for a metal's p."}, "notes": ["Our DFT code projects the states on free atoms' orbitals, made orthogonal by Löwdin's method, and our own script averages over energy, so counts and shares are approximate.", "A shell's centre is the mean energy of the middle 80% of its filled states, over all its element's atoms, and its marks are the means around their 10% and 90% points. Its count includes its share of the bonds, so a formally empty shell has one too.", "Energies are from the Fermi level, and states are counted down to −17 eV. A shell may have gaps between its marks, so its centre is a mean and needn't be a level. Weight in a distant band can pull a mark far out, and the centre too.", "Densities of states are of both spins, and are converged to about 5%, except beside narrow peaks and in dips. Those at the Fermi level are averaged over about 0.1 eV, so beside a steep edge they take in its tail.", "The rest of the states lies in shells that aren't named, such as most elements' outer s, or in no orbital, as between the atoms. Most metals' empty p shells aren't projected on, so their neighbours' counts and shares take in part of that weight.", "These states are calculated without spin–orbit coupling, which would split Pb 6p.", "The remaining notes are on the crystal's structure and ground state.", "r²SCAN can give a metal moments that are too large, or that the real one lacks, and can choose the wrong order."], "caution": "The crystal's structure or ground state is in some doubt; see the notes after the results.", "structure": {"cell": {"a": 5.822, "c": 22.87}, "sites": [["Zr", "3a", 0, 0, 0], ["Ti", "18h", 0.159, 0.841, 0.439], ["Pb", "6c", 0, 0, 0.1263], ["Pb", "6c", 0, 0, 0.3315]], "relaxed_in": "r²SCAN", "starting_structure": "a calculated one from the Open Quantum Materials Database"}, "values": {"filled_shells": {"Zr 4d": {"electrons_per_atom": 3.1, "centre_eV": -1.58, "lower_mark_eV": -5.3, "upper_mark_eV": -0.4}, "Ti 3d": {"electrons_per_atom": 2.9, "centre_eV": -1.37, "lower_mark_eV": -3.6, "upper_mark_eV": -0.3}, "Pb 6s": {"electrons_per_atom": 1.5, "centre_eV": -9.39, "lower_mark_eV": -10.5, "upper_mark_eV": -6.2}, "Pb 6p": {"electrons_per_atom": 3.1, "centre_eV": -2.85, "lower_mark_eV": -5.0, "upper_mark_eV": -1.2}}, "states_at_the_fermi_level_per_eV_per_atom": 0.56, "mean_states_per_eV_per_atom_in_ranges_from_the_fermi_level": {"−1.5 to 0 eV": 0.86, "−0.3 to 0 eV": 0.69, "0 to 0.3 eV": 0.64, "0 to 1.5 eV": 0.87}, "shares_at_the_fermi_level_percent": {"Ti 3d": 79, "Zr 4d": 8, "Pb 6p": 6, "the rest": 6}, "states_at_the_fermi_level_per_eV_per_atom_of_its_element": {"Zr 4d": 0.48, "Ti 3d": 0.82, "Pb 6s": 0.007, "Pb 6p": 0.1}}, "ground_state": {"method": "r²SCAN", "program": "our DFT code", "energy_above_hull_meV_per_atom": 0, "magnetic_order": "antiferromagnetic"}, "notes_on_the_results": {"notes": ["Within 1.5 eV of the Fermi level the density of states, per eV and atom and averaged over about 0.1 eV, is highest (1.34) at the upper end of that range. Within 1.5 eV of the Fermi level it is lowest (0.54) at −0.05 eV.", "The remaining notes are on the crystal's structure and ground state.", "In its magnetic order, a distortion strains the crystal by up to 0.5% and shifts atoms by up to 0.03 Å, which is averaged out in the structure that is given."]}, "run_times": {"this_property": ["Our DFT code, r²SCAN single point with density of states (22 atoms, 120 k-points, 693-point k-mesh for the density of states, spin-polarised): 9.1 min on 16 vCPUs (Intel Xeon)."]}}